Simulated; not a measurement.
{"formula": "BaGdO3", "space_group": "R-3c", "property": "magnetic ground state among collinear orders", "method": {"name": "r²SCAN", "program": "dft", "known_error": "On compounds whose moments are Gd's in our tests, it told rightly whether a magnet has a net moment or is an antiferromagnet in 74 of 88, and gave a net moment to 14 of the 68 antiferromagnets. Its competing phases and elements may have used one too. Put on one zero, their energies agreed within 0.13 meV per atom in nine of ten, but about one magnetic run in fifty ended in another state."}, "notes": ["The moments are spins alone, and a site's is that within a sphere whose radius is about 0.4 of its atom's shortest bond.", "The polarisation is averaged over about 0.1 eV.", "Without a U, r²SCAN can turn an insulating oxide or halide with moments into a metal.", "r²SCAN can choose the wrong magnetic order in a metal."], "caution": "Some of these results are doubtful; see the notes after them.", "structure": {"cell": {"a": 6.223, "c": 14.969}, "sites": [["Ba", "6a", 0, 0, 0.25], ["Gd", "6b", 0, 0, 0], ["O", "18e", 0.4358, 0, 0.25]], "relaxed_in": "r²SCAN", "starting_structure": "a calculated one from the Alexandria database"}, "values": {"magnetic_order": "ferromagnetic", "kind_of_order_is_decided_in_this_method": true, "net_moment_μB_per_formula_unit": 6.0, "magnetisation_T": 0.84, "site_moments_μB": {"Gd": 6.64, "O": -0.28}, "spin_polarisation_at_fermi_level_percent": 100, "whole_band_gap_of_the_insulating_spin_eV": 5.01, "list_of_orders": [{"order": "parallel spins", "energy_meV_per_magnetic_atom": 0}, {"order": "spins opposed in 1/6 of the Gd–Gd pairs at 4.37 Å and 1/3 at 6.15 Å", "energy_meV_per_magnetic_atom": 53}, {"order": "spins opposed in 1/3 of the Gd–Gd pairs at 4.37 Å and 2/3 at 6.15 Å", "energy_meV_per_magnetic_atom": 93}, {"order": "spins opposed in 2/3 of the Gd–Gd pairs at 4.37 Å and 2/3 at 6.15 Å", "energy_meV_per_magnetic_atom": 137}, {"order": "spins opposed in all of the Gd–Gd pairs at 4.37 Å and none at 6.15 Å", "energy_meV_per_magnetic_atom": 208}]}, "ground_state": {"method": "r²SCAN", "program": "dft", "energy_above_hull_meV_per_atom": 122}, "notes_on_the_results": {"notes": ["By their coarse meshes of k-points, the list's energies can be several meV off.", "The pairs that O bridges at over 140° are Gd–O–Gd at 4.37 Å (159°).", "This is the lowest state found from seven collinear starts. The list's distances and energies, per Gd, are from rougher runs with fewer k-points, on the structure relaxed from parallel spins. With the two compared states relaxed and with the full k-points, the best other state of short period lies 86 meV per Gd higher. An order that turns over less often, as with two layers up and two down, lies closer to parallel spins, at +53 meV per Gd in the rougher runs, but isn't counted as the best other state. The list leaves out further states, from +172 up.", "It is a half-metal, with its gap in the minority spin."]}}